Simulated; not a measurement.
{"formula": "YPd2Bi", "space_group": "Fm-3m", "property": "Bader charges", "method": {"name": "r²SCAN, with Bader's analysis of the density", "program": "our DFT code", "known_error": "In our tests on over 100 crystals, our DFT code's and VASP's mean charges of an element differed by 0.01 e in the median, and by about 0.3 e at most, in perchlorates, where our DFT code's match a calculation with all the electrons."}, "notes": ["A Bader charge is not an oxidation state: in a salt it's usually smaller, and in an alloy it also counts how the atoms share the space.", "Our own script averages the atoms' charges, and gives any maximum of the density on a bond between two like atoms of a non-metal or metalloid to those atoms.", "Electrons between the atoms, as in an electride, count as an atom's unless the density has a maximum there.", "The values leave out spin–orbit coupling."], "values": {"mean_charges_e": {"Y": 1.72, "Pd": -0.78, "Bi": -0.15}, "mean_basin_volumes_Å3": {"Y": 14.7, "Pd": 21.2, "Bi": 24.8}}, "structure": {"cell": {"a": 6.893}, "sites": [["Y", "4a", 0, 0, 0], ["Pd", "8c", 0.25, 0.25, 0.25], ["Bi", "4b", 0.5, 0.5, 0.5]], "relaxed_in": "r²SCAN", "starting_structure": "a calculated one from the Materials Project"}, "ground_state": {"method": "r²SCAN", "program": "our DFT code", "energy_above_hull_meV_per_atom": 107, "magnetic_order": "none"}, "run_times": {"this_property": ["Our DFT code, r²SCAN single point with Bader charges (4 atoms, 14×14×14 k-mesh): 5 s on 4 vCPUs (AMD EPYC)."]}}